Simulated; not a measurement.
{"formula": "Hf3Ti4", "space_group": "P6_3/m", "property": "magnetic ground state among collinear orders", "method": {"name": "r²SCAN", "program": "dft", "known_error": "On metals with no moment on V to Ni or in an f shell in our tests, it told rightly whether a magnet has a net moment or is an antiferromagnet in 4 of 7, gave moments to 7 of 18 that have no magnetic order, and made weak magnets' moments several times too large. Its competing phases and elements may have used any of our builds. Put on one zero, their energies agreed within 0.13 meV per atom in nine of ten, but about one magnetic run in fifty ended in another state."}, "notes": ["The values leave out spin–orbit coupling."], "values": {"magnetic_order": "none", "kind_of_order_is_decided_in_this_method": true, "net_moment_μB_per_formula_unit": 0.0}, "structure": {"cell": {"a": 8.102, "c": 4.798}, "sites": [["Hf", "6h", 0.4663, 0.0958, 0.25], ["Ti", "2c", "1/3", "2/3", 0.25], ["Ti", "6h", 0.0471, 0.8196, 0.25]], "relaxed_in": "r²SCAN", "starting_structure": "a calculated one from the Open Quantum Materials Database"}, "ground_state": {"method": "r²SCAN", "program": "dft", "energy_above_hull_meV_per_atom": 50}, "notes_on_the_results": {"notes": ["No lower state came from starting with parallel or opposed spins."]}}